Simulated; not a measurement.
{"material": "VRh₃ on Ge(111)", "family": "metallic compounds on silicon and germanium", "design": {"semiconductor": "Ge", "face": "(111)", "contact": "VRh3"}, "name": "VRh₃ on Ge(111)", "semiconductor": "Ge", "semiconductor_face": "(111)", "contact": "VRh3", "contact_structure": "relaxed from COD 1523066", "contact_space_group": "Pm-3m", "spin": "none, so any magnetic order is left out", "terminating_element": null, "segregated_element": null, "method": "Periodic cells of alternating semiconductor and contact, each with two interfaces and its own orientation of the contact, which takes the strain. The learned potential PET-MAD chose each cell's endings and arrangement. Our DFT code then relaxed all but the semiconductor's middle in r²SCAN (PAW, 480 eV). A barrier joins r²SCAN's Fermi level to the bulk's HSE06 band edges through the electrostatic potential in that middle, with spin–orbit coupling in the valence edge. It and the interface energy are means of the cell's two interfaces. The interface energy is against the bulk semiconductor and the strained contact, whose strain energy is the learned potential's, at the chemical potentials given, which are in the middle of any range that is left free, and against the pure element for any added atoms. That with no reservoir has each cell at the potentials that favour it least, of those that the two crystals allow. A relaxation has settled once its forces are under 0.12 eV/Å and the next step promises under 0.03 eV, or once they are under 0.35 eV/Å and two steps have gained under 0.03 eV.", "check_against_measurements": {"summary": "This method failed its comparison with measurements on such contacts. Against published barriers of 12 compound contacts on Si and Ge, half of them sputtered nitrides and most with one reading, it was 0.30 eV off (root mean square). The difference between two contacts was 0.36 eV off, which is worse than the 0.26 eV of predicting none, and had the right sign in only 7 of 18 pairs that differ by 0.2 eV or more. Three of the nitrides, including the worst miss, had an amorphous layer at the interface, which the calculation lacks, but it fails without them too. SiGe and interface energies are unchecked. So these values are this method's, and aren't known to be a real contact's.", "properties": {}}, "known_limit": "In the comparison with measurements, six of the seven contacts on Ge whose electron barriers were calculated under 0.35 eV measure 0.49 to 0.60 eV. So a low calculated electron barrier on Ge, or a high one for holes, is probably not a real contact's.", "notes": ["every interface is clean and at 0 K; the search lets the outer 3 to 4 Å of each crystal mix, which for a reactive metal can take up most or all of the contact, as that may be only 11 Å thick", "the search is short and can miss the lowest arrangement, and the barriers have no image lowering or band bending", "the k-mesh is shifted to leave out the zone's centre, so states at a band's very edge aren't sampled; a negative barrier means that the Fermi level lies in the band, and its size is rough", "VASP supplied the band edges' small steps from the k-mesh to the true extrema, and the spin–orbit shift"], "caution": "Some of these results are doubtful; see the notes after them.", "electron_barrier_eV": 0.68, "hole_barrier_eV": -0.03, "hse06_band_gap_eV": 0.65, "interface_energy_J_per_m2": 0.39, "interface_energy_with_no_reservoir_J_per_m2": 0.54, "values_are": "means over the cells", "cells_without_a_result": 0, "barrier_standard_error_eV": 0.1, "barrier_standard_error_is": "from the 0.14 eV by which such a contact's cells usually scatter", "chemical_potentials_against_the_elements_eV": {"Ge": 0.0, "V": -0.83, "Rh": -0.28}, "cells": [{"contact_face": "(111)", "contact_strains_percent": [-0.5, -0.5], "area_angstrom2": 97.6, "formula": "Ge105Rh78V24", "electron_barrier_eV": 0.7, "hole_barrier_eV": -0.05, "interface_energy_J_per_m2": 0.34, "rough_electron_barriers_at_the_semiconductors_upper_and_lower_faces_from_the_field_in_its_middle_eV": [0.77, 0.64], "depth_of_the_deepest_atom_whose_bonding_differs_from_the_bulks_angstrom": 4.1, "k_mesh": [4, 4, 1], "largest_force_eV_per_angstrom": 0.075, "relaxation_settled": true, "thickest_mixed_layer_angstrom": 2.3, "contact_atoms": 102, "contact_atoms_over_3.6_angstrom_from_the_semiconductors": 50, "structure_from_the_learned_potential": {"lattice_angstrom": [[-2.007, 10.427, 0.0], [-8.027, -6.951, 0.0], [0.591, 0.211, 37.447]], "species": ["V", "V", "V", "V", "Rh", "Rh", "Rh", "Rh", "Rh", "Rh", "Rh", "Rh", "Rh", "Rh", "Rh", "Rh", "Ge", "Ge", "Ge", "V", "Ge", "V", "V", "Ge", "Rh", "Rh", "Rh", "Rh", "Rh", "Rh", "Rh", "Ge", "Rh", "Rh", "Rh", "Ge", "Ge", "Ge", "Ge", "Ge", "Ge", "Ge", "Ge", "Ge", "Ge", "Ge", "Ge", "Ge", "Ge", "Ge", "Ge", "Ge", "Ge", "Ge", "Ge", "Ge", "Ge", "Ge", "Ge", "Ge", "Ge", "Ge", "Ge", "Ge", "Ge", "Ge", "Ge", "Ge", "Ge", "Ge", "Ge", "Ge", "Ge", "Ge", "Ge", "Ge", "Ge", "Ge", "Ge", "Ge", "Ge", "Ge", "Ge", "Ge", "Ge", "Ge", "Ge", "Ge", "Ge", "Ge", "Ge", "Ge", "Ge", "Ge", "Ge", "Ge", "Ge", "Ge", "Ge", "Ge", "Ge", "Ge", "Ge", "Ge", "Ge", "Ge", "Ge", "Ge", "Ge", "Ge", "Ge", "Ge", "Ge", "Ge", "Ge", "Ge", "Ge", "Ge", "Ge", "Ge", "Ge", "Ge", "Ge", "Ge", "Ge", "Ge", "Ge", "Rh", "Rh", "Rh", "Rh", "Rh", "Rh", "Rh", "Rh", "Ge", "V", "Ge", "Ge", "Ge", "Ge", "Ge", "Ge", "Rh", "Rh", "Rh", "Rh", "Rh", "Rh", "Rh", "Rh", "Rh", "Rh", "Rh", "Rh", "V", "V", "V", "V", "V", "V", "V", "V", "Rh", "Rh", "Rh", "Rh", "Rh", "Rh", "Rh", "Rh", "Rh", "Rh", "Rh", "Rh", "V", "V", "V", "V", "Rh", "Rh", "Rh", "Rh", "Rh", "Rh", "Rh", "Rh", "Rh", "Rh", "Rh", "Rh", "V", "V", "V", "V", "Rh", "Rh", "Rh", "Rh", "Rh", "Rh", "Rh", "Rh", "Rh", "Rh", "Rh", "Rh"], "cartesian_positions_angstrom": [[-3.802, 4.524, -15.5], [-2.943, -0.641, -15.439], [-6.848, -4.291, -15.427], [-7.882, 0.994, -15.403], [-4.82, -2.436, -15.417], [-6.338, 5.375, -15.4], [-4.318, 7.124, -15.37], [-7.372, -1.563, -15.353], [-5.863, 2.698, -15.301], [-5.361, 0.131, -15.279], [-2.296, 8.898, -15.257], [-1.791, 6.307, -15.303], [-1.374, 3.681, -15.263], [-0.831, 1.084, -15.229], [-8.328, 3.636, -15.244], [-3.338, 1.93, -15.206], [-6.245, -2.772, -13.477], [-5.384, 4.222, -13.436], [-1.917, -1.71, -13.392], [-4.772, 1.43, -13.293], [-3.273, 6.105, -13.287], [-9.789, 3.561, -13.268], [-8.842, -1.784, -13.284], [-7.45, 2.38, -13.066], [-6.987, -0.084, -13.079], [-8.271, -4.307, -13.004], [-7.633, 5.062, -12.911], [-2.963, 3.614, -12.889], [-4.344, -1.158, -12.876], [-2.295, 0.76, -12.87], [-1.569, 7.89, -12.665], [-4.506, -3.6, -11.556], [-5.488, 2.999, -11.325], [-4.174, 7.357, -11.234], [-6.667, -2.396, -11.139], [-2.417, 9.581, -11.002], [-8.474, -0.418, -10.986], [-1.159, 3.916, -10.995], [-5.67, 0.015, -10.982], [-7.18, -5.239, -11.003], [-3.29, 1.993, -10.95], [-4.004, 4.916, -10.896], [-2.989, -0.717, -10.844], [-6.014, 3.452, -8.89], [-6.066, -3.35, -8.827], [-4.071, 7.006, -8.721], [-9.997, 3.442, -8.642], [-1.998, 3.508, -8.627], [-8.113, 0.005, -8.559], [-4.0, -0.043, -8.58], [-7.962, 4.696, -7.908], [-4.082, 4.651, -7.832], [-6.05, 1.21, -7.822], [-1.969, 1.157, -7.798], [-4.065, -2.352, -7.76], [-8.015, -2.309, -7.739], [-2.079, 8.105, -7.745], [-8.027, -2.317, -5.325], [-2.007, 8.11, -5.325], [-6.02, 1.158, -5.325], [-8.027, 4.634, -5.325], [-2.007, 1.158, -5.325], [-4.013, 4.634, -5.325], [-4.013, -2.317, -5.325], [-6.02, -1.158, -4.506], [-8.027, 2.317, -4.506], [-4.013, 2.317, -4.506], [-6.02, 5.793, -4.506], [-8.027, -4.634, -4.506], [-2.007, 5.793, -4.506], [-2.007, -1.158, -4.506], [-6.02, -1.158, -2.048], [-8.027, 2.317, -2.048], [-4.013, 2.317, -2.048], [-6.02, 5.793, -2.048], [-8.027, -4.634, -2.048], [-2.007, 5.793, -2.048], [-2.007, -1.158, -2.048], [-4.013, 0.0, -1.229], [-6.02, 3.476, -1.229], [-2.007, 3.476, -1.229], [-4.013, 6.951, -1.229], [-6.02, -3.476, -1.229], [-8.027, 0.0, -1.229], [-2.007, 10.427, -1.229], [-4.013, 0.0, 1.229], [-6.02, 3.476, 1.229], [-2.007, 3.476, 1.229], [-4.013, 6.951, 1.229], [-6.02, -3.476, 1.229], [-8.027, 0.0, 1.229], [0.0, 0.0, 1.229], [-2.007, 1.158, 2.048], [-4.013, 4.634, 2.048], [-8.027, -2.317, 2.048], [-2.007, 8.11, 2.048], [-4.013, -2.317, 2.048], [-6.02, 1.158, 2.048], [-8.027, 4.634, 2.048], [-2.007, 1.158, 4.506], [-4.013, 4.634, 4.506], [-8.027, -2.317, 4.506], [-2.007, 8.11, 4.506], [-4.013, -2.317, 4.506], [-6.02, 1.158, 4.506], [-8.027, 4.634, 4.506], [-8.027, -4.634, 5.325], [-2.007, 5.793, 5.325], [-6.02, -1.158, 5.325], [-8.027, 2.317, 5.325], [-2.007, -1.158, 5.325], [-4.013, 2.317, 5.325], [-6.02, 5.793, 5.325], [-8.006, -4.626, 7.727], [-6.005, 5.755, 7.783], [-3.932, 2.299, 7.795], [-6.076, -1.204, 7.795], [-2.145, -1.184, 7.808], [-2.017, 5.806, 7.815], [-8.034, 2.347, 7.922], [-0.154, 0.029, 8.554], [-6.009, -3.548, 8.622], [-4.027, 6.946, 8.643], [-1.892, 3.488, 8.672], [-5.908, 3.442, 8.701], [-4.129, 0.006, 8.71], [-8.042, 0.002, 8.751], [-1.626, -0.335, 10.573], [-7.366, 1.542, 10.828], [-1.144, 6.362, 10.953], [-6.117, -3.893, 11.013], [-3.886, 7.257, 11.038], [-4.838, 0.121, 11.088], [-1.199, 3.571, 11.077], [-5.238, 3.281, 11.093], [-0.132, 1.438, 11.236], [-5.765, 5.673, 11.263], [-3.025, 1.891, 11.246], [-6.898, -1.413, 11.265], [-1.756, 8.72, 11.249], [-4.096, -2.142, 11.278], [-3.229, 4.886, 11.314], [-7.656, 3.92, 11.302], [-0.735, -0.177, 13.268], [-5.749, 1.553, 13.28], [-4.753, -3.633, 13.342], [-8.254, 2.391, 13.311], [-7.283, -2.836, 13.329], [-7.746, -0.174, 13.343], [-6.717, -5.392, 13.349], [-4.279, 5.891, 13.386], [-3.236, 0.644, 13.366], [-1.725, 5.036, 13.381], [-3.736, 3.277, 13.375], [-2.693, -1.917, 13.393], [-5.247, -1.022, 13.51], [-2.268, 7.546, 13.496], [-1.239, 2.407, 13.538], [-6.216, 4.121, 13.532], [-7.239, 1.251, 15.413], [-3.232, 4.729, 15.462], [-6.253, -3.961, 15.474], [-2.209, -0.481, 15.431], [-7.772, 3.837, 15.55], [-3.751, 7.321, 15.586], [-6.764, -1.372, 15.53], [-2.748, 2.106, 15.562], [-5.766, 5.598, 15.567], [-1.746, 9.066, 15.507], [-4.764, 0.388, 15.533], [-0.735, 3.849, 15.561], [-5.249, 2.969, 15.568], [-1.223, 6.454, 15.569], [-4.229, -2.22, 15.556], [-0.226, 1.232, 15.539], [-8.251, -1.644, 17.749], [-4.256, 1.828, 17.754], [-9.26, 3.55, 17.761], [-5.254, 7.044, 17.744], [-8.759, 0.977, 17.724], [-4.75, 4.43, 17.744], [-7.759, -4.264, 17.745], [-3.747, -0.752, 17.729], [-6.753, 2.695, 17.744], [-2.726, 6.177, 17.742], [-5.758, -2.514, 17.729], [-1.729, 0.967, 17.762], [-6.264, 0.09, 17.711], [-2.239, 3.56, 17.754], [-7.269, 5.291, 17.735], [-3.227, 8.796, 17.737], [-1.226, 2.414, 19.847], [-5.228, -1.091, 19.854], [-2.258, 7.642, 19.876], [-6.233, 4.162, 19.882], [-1.734, 5.023, 19.94], [-5.753, 1.513, 19.924], [-0.74, -0.187, 19.979], [-4.751, -3.678, 19.896], [-7.76, -0.2, 19.898], [-3.741, 3.269, 19.957], [-6.762, -5.421, 19.958], [-2.731, -1.935, 19.888], [-7.272, -2.824, 19.944], [-3.243, 0.68, 19.957], [-8.26, 2.413, 19.944], [-4.247, 5.887, 19.897]]}, "structure_relaxed_in_r2scan": {"lattice_angstrom": [[-2.007, 10.427, 0.0], [-8.027, -6.951, 0.0], [0.593, 0.17, 37.429]], "species": ["V", "V", "V", "V", "Rh", "Rh", "Rh", "Rh", "Rh", "Rh", "Rh", "Rh", "Rh", "Rh", "Rh", "Rh", "Ge", "Ge", "Ge", "V", "Ge", "V", "V", "Ge", "Rh", "Rh", "Rh", "Rh", "Rh", "Rh", "Rh", "Ge", "Rh", "Rh", "Rh", "Ge", "Ge", "Ge", "Ge", "Ge", "Ge", "Ge", "Ge", "Ge", "Ge", "Ge", "Ge", "Ge", "Ge", "Ge", "Ge", "Ge", "Ge", "Ge", "Ge", "Ge", "Ge", "Ge", "Ge", "Ge", "Ge", "Ge", "Ge", "Ge", "Ge", "Ge", "Ge", "Ge", "Ge", "Ge", "Ge", "Ge", "Ge", "Ge", "Ge", "Ge", "Ge", "Ge", "Ge", "Ge", "Ge", "Ge", "Ge", "Ge", "Ge", "Ge", "Ge", "Ge", "Ge", "Ge", "Ge", "Ge", "Ge", "Ge", "Ge", "Ge", "Ge", "Ge", "Ge", "Ge", "Ge", "Ge", "Ge", "Ge", "Ge", "Ge", "Ge", "Ge", "Ge", "Ge", "Ge", "Ge", "Ge", "Ge", "Ge", "Ge", "Ge", "Ge", "Ge", "Ge", "Ge", "Ge", "Ge", "Ge", "Ge", "Ge", "Ge", "Rh", "Rh", "Rh", "Rh", "Rh", "Rh", "Rh", "Rh", "Ge", "V", "Ge", "Ge", "Ge", "Ge", "Ge", "Ge", "Rh", "Rh", "Rh", "Rh", "Rh", "Rh", "Rh", "Rh", "Rh", "Rh", "Rh", "Rh", "V", "V", "V", "V", "V", "V", "V", "V", "Rh", "Rh", "Rh", "Rh", "Rh", "Rh", "Rh", "Rh", "Rh", "Rh", "Rh", "Rh", "V", "V", "V", "V", "Rh", "Rh", "Rh", "Rh", "Rh", "Rh", "Rh", "Rh", "Rh", "Rh", "Rh", "Rh", "V", "V", "V", "V", "Rh", "Rh", "Rh", "Rh", "Rh", "Rh", "Rh", "Rh", "Rh", "Rh", "Rh", "Rh"], "cartesian_positions_angstrom": [[-3.809, 4.546, -15.496], [-2.944, -0.581, -15.446], [-6.854, -4.26, -15.421], [-7.887, 1.017, -15.411], [-4.845, -2.404, -15.404], [-6.352, 5.395, -15.412], [-4.328, 7.143, -15.368], [-7.385, -1.527, -15.358], [-5.87, 2.74, -15.302], [-5.37, 0.166, -15.284], [-2.309, 8.915, -15.274], [-1.817, 6.333, -15.299], [-1.401, 3.716, -15.265], [-0.828, 1.108, -15.201], [-8.342, 3.656, -15.239], [-3.353, 1.938, -15.213], [-6.27, -2.724, -13.45], [-5.426, 4.28, -13.414], [-1.933, -1.721, -13.395], [-4.842, 1.488, -13.271], [-3.291, 6.108, -13.277], [-9.817, 3.575, -13.219], [-8.856, -1.73, -13.282], [-7.45, 2.423, -13.094], [-6.995, -0.061, -13.107], [-8.32, -4.277, -13.052], [-7.687, 5.13, -12.959], [-2.972, 3.555, -12.971], [-4.348, -1.117, -12.908], [-2.339, 0.788, -12.975], [-1.583, 7.932, -12.648], [-4.543, -3.574, -11.488], [-5.431, 3.048, -11.311], [-4.2, 7.347, -11.231], [-6.675, -2.299, -11.11], [-2.362, 9.609, -10.946], [-8.483, -0.376, -10.992], [-1.189, 3.948, -11.002], [-5.65, 0.052, -11.011], [-7.27, -5.258, -11.045], [-3.278, 1.971, -10.974], [-3.916, 4.942, -10.88], [-2.947, -0.705, -10.878], [-5.997, 3.445, -8.882], [-6.065, -3.399, -8.844], [-4.074, 6.967, -8.718], [-10.001, 3.388, -8.568], [-1.993, 3.462, -8.612], [-8.09, -0.02, -8.559], [-3.986, -0.062, -8.58], [-7.961, 4.653, -7.901], [-4.073, 4.616, -7.809], [-6.027, 1.195, -7.827], [-1.961, 1.126, -7.778], [-4.064, -2.385, -7.769], [-8.003, -2.341, -7.751], [-2.074, 8.044, -7.739], [-8.027, -2.317, -5.325], [-2.007, 8.11, -5.325], [-6.02, 1.158, -5.325], [-8.027, 4.634, -5.325], [-2.007, 1.158, -5.325], [-4.013, 4.634, -5.325], [-4.013, -2.317, -5.325], [-6.02, -1.158, -4.506], [-8.027, 2.317, -4.506], [-4.013, 2.317, -4.506], [-6.02, 5.793, -4.506], [-8.027, -4.634, -4.506], [-2.007, 5.793, -4.506], [-2.007, -1.158, -4.506], [-6.02, -1.158, -2.048], [-8.027, 2.317, -2.048], [-4.013, 2.317, -2.048], [-6.02, 5.793, -2.048], [-8.027, -4.634, -2.048], [-2.007, 5.793, -2.048], [-2.007, -1.158, -2.048], [-4.013, 0.0, -1.229], [-6.02, 3.476, -1.229], [-2.007, 3.476, -1.229], [-4.013, 6.951, -1.229], [-6.02, -3.476, -1.229], [-8.027, 0.0, -1.229], [-2.007, 10.427, -1.229], [-4.013, 0.0, 1.229], [-6.02, 3.476, 1.229], [-2.007, 3.476, 1.229], [-4.013, 6.951, 1.229], [-6.02, -3.476, 1.229], [-8.027, 0.0, 1.229], [0.0, 0.0, 1.229], [-2.007, 1.158, 2.048], [-4.013, 4.634, 2.048], [-8.027, -2.317, 2.048], [-2.007, 8.11, 2.048], [-4.013, -2.317, 2.048], [-6.02, 1.158, 2.048], [-8.027, 4.634, 2.048], [-2.007, 1.158, 4.506], [-4.013, 4.634, 4.506], [-8.027, -2.317, 4.506], [-2.007, 8.11, 4.506], [-4.013, -2.317, 4.506], [-6.02, 1.158, 4.506], [-8.027, 4.634, 4.506], [-8.027, -4.634, 5.325], [-2.007, 5.793, 5.325], [-6.02, -1.158, 5.325], [-8.027, 2.317, 5.325], [-2.007, -1.158, 5.325], [-4.013, 2.317, 5.325], [-6.02, 5.793, 5.325], [-8.008, -4.606, 7.733], [-6.012, 5.774, 7.781], [-3.932, 2.306, 7.791], [-6.079, -1.196, 7.799], [-2.139, -1.176, 7.804], [-2.027, 5.818, 7.832], [-8.004, 2.359, 7.881], [-0.098, 0.022, 8.515], [-6.005, -3.532, 8.634], [-4.036, 6.966, 8.66], [-1.914, 3.492, 8.673], [-5.898, 3.463, 8.697], [-4.128, 0.015, 8.698], [-8.027, 0.038, 8.755], [-1.56, -0.37, 10.467], [-7.314, 1.523, 10.875], [-1.151, 6.378, 10.914], [-6.064, -3.958, 11.035], [-3.913, 7.273, 11.087], [-4.818, 0.162, 11.08], [-1.155, 3.587, 11.069], [-5.245, 3.312, 11.12], [-0.128, 1.434, 11.186], [-5.722, 5.672, 11.207], [-3.017, 1.92, 11.247], [-6.931, -1.43, 11.254], [-1.72, 8.73, 11.218], [-4.14, -2.141, 11.264], [-3.199, 4.888, 11.31], [-7.661, 3.91, 11.276], [-0.769, -0.194, 13.225], [-5.757, 1.539, 13.26], [-4.765, -3.659, 13.364], [-8.249, 2.377, 13.314], [-7.285, -2.85, 13.312], [-7.77, -0.17, 13.336], [-6.737, -5.399, 13.342], [-4.292, 5.881, 13.405], [-3.25, 0.643, 13.364], [-1.729, 5.028, 13.38], [-3.742, 3.264, 13.375], [-2.735, -1.923, 13.409], [-5.261, -1.037, 13.494], [-2.292, 7.543, 13.459], [-1.252, 2.394, 13.504], [-6.226, 4.123, 13.553], [-7.246, 1.243, 15.41], [-3.233, 4.725, 15.438], [-6.261, -3.968, 15.474], [-2.227, -0.496, 15.412], [-7.779, 3.829, 15.53], [-3.766, 7.33, 15.585], [-6.771, -1.369, 15.506], [-2.75, 2.101, 15.55], [-5.77, 5.588, 15.573], [-1.76, 9.061, 15.482], [-4.77, 0.382, 15.531], [-0.746, 3.839, 15.547], [-5.256, 2.967, 15.567], [-1.242, 6.449, 15.551], [-4.241, -2.226, 15.558], [-0.233, 1.225, 15.504], [-8.268, -1.658, 17.725], [-4.266, 1.814, 17.736], [-9.276, 3.538, 17.743], [-5.266, 7.036, 17.737], [-8.765, 0.966, 17.699], [-4.758, 4.42, 17.742], [-7.767, -4.277, 17.731], [-3.755, -0.769, 17.719], [-6.764, 2.686, 17.734], [-2.732, 6.171, 17.73], [-5.768, -2.519, 17.724], [-1.74, 0.956, 17.746], [-6.27, 0.08, 17.699], [-2.246, 3.549, 17.746], [-7.275, 5.288, 17.728], [-3.234, 8.784, 17.743], [-1.244, 2.413, 19.826], [-5.241, -1.104, 19.865], [-2.272, 7.644, 19.871], [-6.251, 4.158, 19.884], [-1.743, 5.015, 19.932], [-5.766, 1.506, 19.918], [-0.737, -0.205, 19.962], [-4.76, -3.683, 19.883], [-7.776, -0.209, 19.895], [-3.758, 3.262, 19.946], [-6.771, -5.425, 19.956], [-2.741, -1.941, 19.89], [-7.281, -2.828, 19.919], [-3.257, 0.674, 19.93], [-8.272, 2.409, 19.923], [-4.255, 5.877, 19.885]]}}, {"contact_face": "(111)", "contact_strains_percent": [-0.5, -0.5], "area_angstrom2": 97.6, "formula": "Ge110Rh85V26", "electron_barrier_eV": 0.66, "hole_barrier_eV": -0.01, "interface_energy_J_per_m2": 0.44, "k_mesh": [4, 4, 1], "largest_force_eV_per_angstrom": 0.096, "relaxation_settled": true, "thickest_mixed_layer_angstrom": 2.6, "contact_atoms": 111, "contact_atoms_over_3.6_angstrom_from_the_semiconductors": 61, "structure_from_the_learned_potential": {"lattice_angstrom": [[-2.007, 10.427, 0.0], [-8.027, -6.951, 0.0], [2.462, 2.518, 39.805]], "species": ["V", "V", "Rh", "V", "V", "Rh", "Rh", "Rh", "Rh", "Rh", "Rh", "Rh", "Rh", "Rh", "Rh", "Rh", "Ge", "V", "Rh", "V", "Rh", "V", "Rh", "Rh", "Rh", "Rh", "Rh", "Rh", "Rh", "Rh", "Rh", "Rh", "Ge", "Ge", "Ge", "Ge", "Ge", "Ge", "Ge", "Ge", "Ge", "Rh", "Ge", "Ge", "Rh", "Ge", "Ge", "Ge", "Ge", "Ge", "Ge", "Ge", "Ge", "Ge", "Ge", "Ge", "Ge", "Ge", "Ge", "Ge", "Ge", "Ge", "Ge", "Ge", "Ge", "Ge", "Ge", "Ge", "Ge", "Ge", "Ge", "Ge", "Ge", "Ge", "Ge", "Ge", "Ge", "Ge", "Ge", "Ge", "Ge", "Ge", "Ge", "Ge", "Ge", "Ge", "Ge", "Ge", "Ge", "Ge", "Ge", "Ge", "Ge", "Ge", "Ge", "Ge", "Ge", "Ge", "Ge", "Ge", "Ge", "Ge", "Ge", "Ge", "Ge", "Ge", "Ge", "Ge", "Ge", "Ge", "Ge", "Ge", "Ge", "Ge", "Ge", "Ge", "Ge", "Ge", "Ge", "Ge", "Ge", "Ge", "Ge", "Ge", "Ge", "Ge", "Ge", "Ge", "Ge", "Ge", "Ge", "Ge", "Ge", "Ge", "Ge", "Rh", "Rh", "Ge", "Ge", "Ge", "Rh", "Rh", "Rh", "Rh", "Rh", "Rh", "V", "Ge", "Rh", "Ge", "Ge", "Ge", "V", "Rh", "V", "Rh", "Ge", "Rh", "Rh", "Rh", "Rh", "Rh", "Rh", "Rh", "Rh", "Rh", "Rh", "Rh", "Rh", "V", "V", "V", "V", "V", "V", "V", "V", "Rh", "Rh", "Rh", "Rh", "Rh", "Rh", "Rh", "Rh", "Rh", "Rh", "Rh", "Rh", "V", "V", "V", "V", "Rh", "Rh", "Rh", "Rh", "Rh", "Rh", "Rh", "Rh", "Rh", "Rh", "Rh", "Rh", "V", "V", "V", "V", "Rh", "Rh", "Rh", "Rh", "Rh", "Rh", "Rh", "Rh", "Rh", "Rh", "Rh", "Rh"], "cartesian_positions_angstrom": [[-8.382, 1.938, -15.425], [-3.372, 0.182, -15.424], [-3.938, 2.857, -15.586], [-7.371, -3.278, -15.343], [-4.37, 5.445, -15.371], [-6.439, 3.67, -15.526], [-1.882, 4.602, -15.475], [-2.897, -2.376, -15.476], [-1.4, 1.913, -15.44], [-5.883, 1.072, -15.51], [-6.927, -5.844, -15.465], [-7.916, -0.644, -15.454], [-0.89, -0.651, -15.43], [-5.417, -1.559, -15.436], [-4.888, -4.134, -15.427], [-2.388, 7.16, -15.368], [-2.333, 3.166, -13.505], [-3.369, 8.291, -13.412], [-4.902, 4.004, -13.392], [-6.378, -0.359, -13.449], [-4.245, 1.408, -13.389], [-7.376, 4.792, -13.434], [-6.83, 2.222, -13.345], [-9.345, 3.102, -13.305], [-8.308, -2.089, -13.248], [-3.892, -1.22, -13.274], [-5.312, 6.613, -13.289], [-7.883, -4.739, -13.153], [-2.837, 5.742, -12.872], [-5.824, -3.029, -13.038], [-1.802, 0.375, -12.96], [-8.853, 0.501, -13.142], [-5.646, 1.25, -11.356], [-0.04, 0.678, -11.18], [-8.358, 2.078, -11.281], [-2.655, -1.056, -11.13], [-4.052, 6.952, -11.059], [-4.047, 4.283, -11.134], [-6.572, 6.009, -11.18], [-5.353, -1.328, -11.175], [-3.046, 1.586, -11.136], [-1.712, 3.658, -11.037], [-7.278, -3.461, -11.099], [-8.851, -0.873, -11.117], [-6.349, 3.565, -10.983], [-3.928, 0.019, -8.818], [-6.036, -3.489, -8.751], [-0.027, 0.075, -8.683], [-8.05, -0.039, -8.771], [-3.984, 6.889, -8.555], [-1.936, 3.51, -8.604], [-6.059, 3.481, -8.597], [-4.008, -2.308, -7.827], [-6.008, 1.132, -7.857], [-1.974, 8.129, -7.84], [-8.047, 4.658, -7.779], [-2.007, 1.198, -7.762], [-4.004, 4.568, -7.751], [-7.986, -2.287, -7.742], [-8.027, -2.317, -5.325], [-2.007, 8.11, -5.325], [-6.02, 1.158, -5.325], [-8.027, 4.634, -5.325], [-2.007, 1.158, -5.325], [-4.013, 4.634, -5.325], [-4.013, -2.317, -5.325], [-6.02, -1.158, -4.506], [-8.027, 2.317, -4.506], [-4.013, 2.317, -4.506], [-6.02, 5.793, -4.506], [-8.027, -4.634, -4.506], [-2.007, 5.793, -4.506], [-2.007, -1.158, -4.506], [-6.02, -1.158, -2.048], [-8.027, 2.317, -2.048], [-4.013, 2.317, -2.048], [-6.02, 5.793, -2.048], [-8.027, -4.634, -2.048], [-2.007, 5.793, -2.048], [-2.007, -1.158, -2.048], [-4.013, 0.0, -1.229], [-6.02, 3.476, -1.229], [-2.007, 3.476, -1.229], [-4.013, 6.951, -1.229], [-6.02, -3.476, -1.229], [-8.027, 0.0, -1.229], [-2.007, 10.427, -1.229], [-4.013, 0.0, 1.229], [-6.02, 3.476, 1.229], [-2.007, 3.476, 1.229], [-4.013, 6.951, 1.229], [-6.02, -3.476, 1.229], [-8.027, 0.0, 1.229], [0.0, 0.0, 1.229], [-2.007, 1.158, 2.048], [-4.013, 4.634, 2.048], [-8.027, -2.317, 2.048], [-2.007, 8.11, 2.048], [-4.013, -2.317, 2.048], [-6.02, 1.158, 2.048], [-8.027, 4.634, 2.048], [-2.007, 1.158, 4.506], [-4.013, 4.634, 4.506], [-8.027, -2.317, 4.506], [-2.007, 8.11, 4.506], [-4.013, -2.317, 4.506], [-6.02, 1.158, 4.506], [-8.027, 4.634, 4.506], [-8.027, -4.634, 5.325], [-2.007, 5.793, 5.325], [-6.02, -1.158, 5.325], [-8.027, 2.317, 5.325], [-2.007, -1.158, 5.325], [-4.013, 2.317, 5.325], [-6.02, 5.793, 5.325], [-3.987, 2.324, 7.738], [-8.025, -4.644, 7.767], [-6.066, -1.104, 7.777], [-2.045, 5.757, 7.771], [-8.017, 2.288, 7.821], [-5.983, 5.798, 7.83], [-2.041, -1.12, 7.855], [-6.015, -3.454, 8.523], [-5.971, 3.449, 8.618], [-8.002, -6.919, 8.681], [-1.968, 3.44, 8.696], [-4.089, 0.071, 8.699], [-8.132, -0.041, 8.717], [-3.974, 6.969, 8.736], [-5.677, 2.581, 10.924], [-5.886, -3.47, 10.984], [-6.265, -0.912, 11.031], [-8.862, -2.734, 11.035], [-2.404, 2.053, 11.067], [-3.015, 7.157, 11.11], [-4.34, 0.55, 11.107], [-8.601, -0.298, 11.126], [-0.145, 0.624, 11.158], [-2.967, -1.503, 11.377], [-8.206, 2.172, 11.494], [-5.515, 6.455, 11.635], [-7.399, -4.331, 12.704], [-2.695, 9.129, 12.814], [-2.002, 3.639, 13.134], [-6.311, 3.263, 13.154], [-5.393, -2.259, 13.221], [-3.937, 2.165, 13.42], [-4.284, 4.774, 13.347], [-2.419, 6.418, 13.42], [-5.681, 0.308, 13.438], [-8.003, -1.59, 13.471], [-7.046, 5.637, 13.471], [-8.865, 3.704, 13.499], [-3.218, -0.396, 13.52], [-4.744, 7.485, 13.622], [-8.019, 1.008, 13.612], [-1.382, 1.236, 13.626], [-6.479, -1.026, 15.481], [-9.452, 2.413, 15.483], [-5.432, 5.943, 15.503], [-7.902, -5.389, 15.504], [-4.901, 3.344, 15.527], [-8.486, -2.816, 15.564], [-7.425, 4.184, 15.549], [-4.462, 0.748, 15.596], [-3.967, -1.889, 15.579], [-3.408, 7.661, 15.612], [-2.443, 2.431, 15.601], [-9.032, -0.192, 15.728], [-2.873, 5.032, 15.694], [-6.892, 1.687, 15.691], [-5.972, -3.56, 15.687], [-1.924, -0.254, 15.767], [-0.911, 2.708, 17.762], [-4.957, -0.749, 17.771], [-1.902, 7.92, 17.8], [-5.928, 4.467, 17.809], [-1.415, 5.293, 17.812], [-5.418, 1.864, 17.802], [-0.398, 0.113, 17.761], [-4.44, -3.363, 17.757], [-3.44, 3.584, 17.795], [-7.414, 0.109, 17.775], [-2.431, -1.63, 17.798], [-6.43, -5.099, 17.755], [-3.945, 6.19, 17.77], [-7.938, 2.722, 17.74], [-2.922, 0.977, 17.781], [-6.94, -2.491, 17.744], [-8.95, 3.892, 20.031], [-4.936, 7.362, 20.042], [-7.94, -1.319, 20.03], [-3.937, 2.148, 20.025], [-7.449, -3.932, 19.939], [-3.435, -0.454, 19.974], [-8.453, 1.293, 19.938], [-4.448, 4.76, 19.951], [-1.416, 1.273, 19.958], [-5.439, -2.195, 19.963], [-2.429, 6.494, 19.956], [-6.454, 3.025, 19.964], [-1.94, 3.871, 19.985], [-5.943, 0.411, 19.981], [-2.93, 9.104, 19.975], [-6.953, 5.617, 19.959], [-6.937, 1.56, 22.125], [-2.91, 5.04, 22.106], [-5.947, -3.632, 22.128], [-1.918, -0.177, 22.093], [-7.441, 4.165, 22.186], [-3.424, 7.659, 22.157], [-6.431, -1.046, 22.19], [-2.413, 2.409, 22.165], [-9.435, 2.441, 22.161], [-5.458, 5.922, 22.137], [-8.432, -2.779, 22.14], [-4.436, 0.697, 22.171], [-7.927, -5.383, 22.142], [-3.921, -1.899, 22.161], [-8.92, -0.155, 22.115], [-4.932, 3.3, 22.138]]}, "structure_relaxed_in_r2scan": {"lattice_angstrom": [[-2.007, 10.427, 0.0], [-8.027, -6.951, 0.0], [2.413, 2.511, 39.826]], "species": ["V", "V", "Rh", "V", "V", "Rh", "Rh", "Rh", "Rh", "Rh", "Rh", "Rh", "Rh", "Rh", "Rh", "Rh", "Ge", "V", "Rh", "V", "Rh", "V", "Rh", "Rh", "Rh", "Rh", "Rh", "Rh", "Rh", "Rh", "Rh", "Rh", "Ge", "Ge", "Ge", "Ge", "Ge", "Ge", "Ge", "Ge", "Ge", "Rh", "Ge", "Ge", "Rh", "Ge", "Ge", "Ge", "Ge", "Ge", "Ge", "Ge", "Ge", "Ge", "Ge", "Ge", "Ge", "Ge", "Ge", "Ge", "Ge", "Ge", "Ge", "Ge", "Ge", "Ge", "Ge", "Ge", "Ge", "Ge", "Ge", "Ge", "Ge", "Ge", "Ge", "Ge", "Ge", "Ge", "Ge", "Ge", "Ge", "Ge", "Ge", "Ge", "Ge", "Ge", "Ge", "Ge", "Ge", "Ge", "Ge", "Ge", "Ge", "Ge", "Ge", "Ge", "Ge", "Ge", "Ge", "Ge", "Ge", "Ge", "Ge", "Ge", "Ge", "Ge", "Ge", "Ge", "Ge", "Ge", "Ge", "Ge", "Ge", "Ge", "Ge", "Ge", "Ge", "Ge", "Ge", "Ge", "Ge", "Ge", "Ge", "Ge", "Ge", "Ge", "Ge", "Ge", "Ge", "Ge", "Ge", "Ge", "Ge", "Ge", "Ge", "Rh", "Rh", "Ge", "Ge", "Ge", "Rh", "Rh", "Rh", "Rh", "Rh", "Rh", "V", "Ge", "Rh", "Ge", "Ge", "Ge", "V", "Rh", "V", "Rh", "Ge", "Rh", "Rh", "Rh", "Rh", "Rh", "Rh", "Rh", "Rh", "Rh", "Rh", "Rh", "Rh", "V", "V", "V", "V", "V", "V", "V", "V", "Rh", "Rh", "Rh", "Rh", "Rh", "Rh", "Rh", "Rh", "Rh", "Rh", "Rh", "Rh", "V", "V", "V", "V", "Rh", "Rh", "Rh", "Rh", "Rh", "Rh", "Rh", "Rh", "Rh", "Rh", "Rh", "Rh", "V", "V", "V", "V", "Rh", "Rh", "Rh", "Rh", "Rh", "Rh", "Rh", "Rh", "Rh", "Rh", "Rh", "Rh"], "cartesian_positions_angstrom": [[-8.438, 1.898, -15.422], [-3.435, 0.155, -15.418], [-3.981, 2.82, -15.598], [-7.423, -3.312, -15.376], [-4.448, 5.406, -15.396], [-6.48, 3.64, -15.539], [-1.93, 4.582, -15.492], [-2.952, -2.4, -15.484], [-1.422, 1.877, -15.501], [-5.929, 1.042, -15.524], [-6.97, -5.889, -15.483], [-7.969, -0.663, -15.475], [-0.96, -0.686, -15.433], [-5.468, -1.588, -15.455], [-4.941, -4.16, -15.427], [-2.452, 7.123, -15.372], [-2.384, 3.103, -13.523], [-3.426, 8.247, -13.408], [-4.959, 3.974, -13.387], [-6.424, -0.379, -13.468], [-4.292, 1.39, -13.358], [-7.43, 4.762, -13.46], [-6.881, 2.194, -13.366], [-9.411, 3.068, -13.337], [-8.356, -2.11, -13.295], [-3.954, -1.25, -13.313], [-5.368, 6.576, -13.304], [-7.958, -4.761, -13.201], [-2.893, 5.691, -12.859], [-5.907, -3.052, -13.02], [-1.863, 0.335, -12.913], [-8.907, 0.474, -13.151], [-5.724, 1.165, -11.365], [-0.086, 0.612, -11.173], [-8.385, 2.081, -11.338], [-2.766, -1.109, -11.135], [-4.06, 6.933, -11.065], [-4.068, 4.232, -11.138], [-6.595, 5.899, -11.23], [-5.504, -1.393, -11.165], [-3.12, 1.554, -11.094], [-1.709, 3.637, -11.076], [-7.29, -3.678, -11.032], [-8.83, -0.912, -11.119], [-6.363, 3.484, -10.952], [-3.912, 0.087, -8.74], [-6.06, -3.468, -8.73], [-0.025, 0.073, -8.66], [-8.07, -0.053, -8.747], [-4.013, 6.901, -8.557], [-1.949, 3.53, -8.638], [-6.062, 3.491, -8.57], [-4.018, -2.278, -7.853], [-6.029, 1.142, -7.849], [-1.992, 8.128, -7.839], [-8.046, 4.671, -7.773], [-1.979, 1.236, -7.752], [-4.006, 4.574, -7.752], [-8.01, -2.288, -7.735], [-8.027, -2.317, -5.325], [-2.007, 8.11, -5.325], [-6.02, 1.158, -5.325], [-8.027, 4.634, -5.325], [-2.007, 1.158, -5.325], [-4.013, 4.634, -5.325], [-4.013, -2.317, -5.325], [-6.02, -1.158, -4.506], [-8.027, 2.317, -4.506], [-4.013, 2.317, -4.506], [-6.02, 5.793, -4.506], [-8.027, -4.634, -4.506], [-2.007, 5.793, -4.506], [-2.007, -1.158, -4.506], [-6.02, -1.158, -2.048], [-8.027, 2.317, -2.048], [-4.013, 2.317, -2.048], [-6.02, 5.793, -2.048], [-8.027, -4.634, -2.048], [-2.007, 5.793, -2.048], [-2.007, -1.158, -2.048], [-4.013, 0.0, -1.229], [-6.02, 3.476, -1.229], [-2.007, 3.476, -1.229], [-4.013, 6.951, -1.229], [-6.02, -3.476, -1.229], [-8.027, 0.0, -1.229], [-2.007, 10.427, -1.229], [-4.013, 0.0, 1.229], [-6.02, 3.476, 1.229], [-2.007, 3.476, 1.229], [-4.013, 6.951, 1.229], [-6.02, -3.476, 1.229], [-8.027, 0.0, 1.229], [0.0, 0.0, 1.229], [-2.007, 1.158, 2.048], [-4.013, 4.634, 2.048], [-8.027, -2.317, 2.048], [-2.007, 8.11, 2.048], [-4.013, -2.317, 2.048], [-6.02, 1.158, 2.048], [-8.027, 4.634, 2.048], [-2.007, 1.158, 4.506], [-4.013, 4.634, 4.506], [-8.027, -2.317, 4.506], [-2.007, 8.11, 4.506], [-4.013, -2.317, 4.506], [-6.02, 1.158, 4.506], [-8.027, 4.634, 4.506], [-8.027, -4.634, 5.325], [-2.007, 5.793, 5.325], [-6.02, -1.158, 5.325], [-8.027, 2.317, 5.325], [-2.007, -1.158, 5.325], [-4.013, 2.317, 5.325], [-6.02, 5.793, 5.325], [-3.985, 2.338, 7.738], [-7.998, -4.636, 7.785], [-6.05, -1.094, 7.772], [-2.007, 5.787, 7.763], [-7.99, 2.291, 7.819], [-5.967, 5.816, 7.827], [-2.052, -1.107, 7.827], [-5.98, -3.439, 8.541], [-5.948, 3.489, 8.631], [-8.007, -6.942, 8.633], [-1.953, 3.463, 8.665], [-4.069, 0.077, 8.671], [-8.094, -0.029, 8.728], [-3.951, 6.985, 8.694], [-5.597, 2.585, 10.918], [-5.816, -3.453, 11.02], [-6.219, -0.906, 11.146], [-8.904, -2.706, 11.042], [-2.468, 2.168, 11.064], [-2.938, 7.2, 11.051], [-4.257, 0.519, 11.073], [-8.568, -0.302, 11.124], [0.043, 0.37, 11.127], [-2.943, -1.515, 11.376], [-8.014, 2.178, 11.412], [-5.432, 6.404, 11.6], [-7.547, -4.45, 12.477], [-2.906, 9.012, 12.986], [-2.081, 3.563, 13.153], [-6.361, 3.158, 13.229], [-5.568, -2.327, 13.379], [-4.002, 2.109, 13.436], [-4.401, 4.719, 13.434], [-2.567, 6.352, 13.346], [-5.899, 0.313, 13.548], [-8.195, -1.576, 13.54], [-7.173, 5.578, 13.388], [-8.947, 3.605, 13.455], [-3.446, -0.449, 13.521], [-4.995, 7.429, 13.623], [-8.298, 1.074, 13.548], [-1.457, 1.13, 13.621], [-6.569, -1.095, 15.574], [-9.559, 2.381, 15.488], [-5.546, 5.903, 15.53], [-8.003, -5.433, 15.51], [-5.013, 3.289, 15.572], [-8.6, -2.868, 15.643], [-7.527, 4.144, 15.503], [-4.574, 0.698, 15.63], [-4.061, -1.933, 15.609], [-3.537, 7.633, 15.543], [-2.539, 2.382, 15.601], [-9.145, -0.238, 15.692], [-2.977, 4.998, 15.725], [-7.048, 1.629, 15.709], [-6.079, -3.626, 15.712], [-2.054, -0.298, 15.77], [-1.012, 2.66, 17.779], [-5.071, -0.785, 17.797], [-2.006, 7.882, 17.798], [-6.024, 4.434, 17.812], [-1.519, 5.264, 17.816], [-5.53, 1.826, 17.813], [-0.507, 0.077, 17.758], [-4.541, -3.415, 17.784], [-3.537, 3.543, 17.799], [-7.539, 0.085, 17.778], [-2.527, -1.671, 17.798], [-6.536, -5.141, 17.752], [-4.038, 6.154, 17.757], [-8.052, 2.693, 17.74], [-3.028, 0.941, 17.795], [-7.039, -2.533, 17.781], [-9.055, 3.858, 20.057], [-5.039, 7.328, 20.049], [-8.045, -1.358, 20.044], [-4.04, 2.115, 20.041], [-7.545, -3.974, 19.961], [-3.536, -0.499, 19.987], [-8.557, 1.256, 19.945], [-4.545, 4.717, 19.949], [-1.52, 1.236, 19.973], [-5.535, -2.238, 19.989], [-2.534, 6.462, 19.963], [-6.558, 2.987, 19.974], [-2.034, 3.837, 19.992], [-6.05, 0.373, 19.983], [-3.032, 9.07, 19.986], [-7.056, 5.571, 19.971], [-7.04, 1.537, 22.133], [-2.998, 5.005, 22.11], [-6.048, -3.674, 22.134], [-2.015, -0.207, 22.106], [-7.551, 4.141, 22.2], [-3.525, 7.623, 22.167], [-6.535, -1.067, 22.193], [-2.519, 2.381, 22.17], [-9.536, 2.407, 22.161], [-5.548, 5.889, 22.142], [-8.533, -2.81, 22.152], [-4.541, 0.672, 22.159], [-8.032, -5.417, 22.148], [-4.023, -1.934, 22.172], [-9.026, -0.186, 22.13], [-5.029, 3.272, 22.141]]}}], "notes_on_the_results": {"notes": ["at hole barriers under 0.02 eV the Fermi level is inside r²SCAN's own valence band, whose holes may hold the barrier up", "in all of its cells the two crystals have mixed, so the interface isn't abrupt: the barrier there is that of the mixed layer found, and not of the contact's own crystal and face, and the interface energy includes the heat of that reaction, as far as this thin cell and short search let it go", "the search could add or remove atoms at the chemical potentials given, as if from a reservoir, and the interface energy includes what that gained; had the two crystals been their only source, with pure elements left over, the same cells would give 0.54 J/m², or less if those elements reacted in turn"]}, "run_times": ["structure search with the learned potential PET-MAD, 2 runs (207 to 221 atoms): 1,080 to 1,443 s each on 16 vCPUs (AMD EPYC).", "r²SCAN relaxation in our DFT code, 2 runs (207 to 221 atoms): 296 to 794 s each on 60 vCPUs (AMD EPYC, Intel Xeon).", "r²SCAN single point in our DFT code (207 atoms): 934 s on 60 vCPUs (AMD EPYC).", "r²SCAN single point in our DFT code (221 atoms): 405 s on 60 vCPUs (AMD EPYC)."]}